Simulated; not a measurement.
{"formula": "Ba3GdFe2O9", "space_group": "P3m1", "property": "Mössbauer parameters", "of": {"nucleus": "155Gd"}, "method": {"name": "r²SCAN", "program": "dft", "known_error": "In our tests its isomer shifts missed 17 measured ones by 0.02 mm/s on average, of a range of 0.7."}, "notes": ["The parameters are for atoms at rest. Velocities are for the γ ray of 86.5 keV. They are calculated without the U, on the structure and in the magnetic order that r²SCAN+U gave. The coupling is eQVzz, for the ground level's tabulated quadrupole moment Q of +1270 mb (Stone, IAEA, INDC(NDS)-0833, 2021). A site's number counts its element's sites in the structure's order.", "The isomer shift is against a source in SmPd₃, from the density at the nucleus by a straight line that is fitted to the measured shifts of 17 sites. Thirteen of those sites are in closely related silicides, and none is in an oxide. In our tests on three metals, Vzz was 0.4 to 1.6 times the measured one.", "Spin–orbit coupling is left out, which can move the gradients at and beside Gd. In our tests it moved some heavy elements' by next to nothing, and Bi's in Bi₂Se₃ by over half.", "The gradients are those of the magnetic state, whose order, uneven filling of the orbitals or slight distortion can give a site a gradient or an asymmetry that the structure's symmetry forbids.", "The remaining notes are on the crystal's structure and ground state.", "In our tests on oxides, the gap in r²SCAN with a U missed measured ones by 0.5 eV on average, and was about as often too wide as too narrow.", "r²SCAN+U can choose the wrong magnetic order, or give one to a crystal that really has none."], "caution": "The crystal's structure or ground state is in some doubt; see the notes after the results.", "values": {"sites": {"Gd1": {"isomer_shift_mm_per_s": 0.44, "quadrupole_coupling_mm_per_s": 1.12, "Vzz_1e21_V_per_m2": 2.55, "asymmetry": 0, "Vzz_axis": "along c"}, "Gd2": {"isomer_shift_mm_per_s": 0.32, "quadrupole_coupling_mm_per_s": -1.29, "Vzz_1e21_V_per_m2": -2.94, "asymmetry": 0, "Vzz_axis": "along c"}}, "mean_isomer_shift_mm_per_s": 0.38}, "structure": {"cell": {"a": 5.84, "c": 14.449}, "sites": [["Ba", "1a", 0, 0, 0], ["Ba", "1a", 0, 0, 0.4988], ["Ba", "1b", "1/3", "2/3", 0.1508], ["Ba", "1b", "1/3", "2/3", 0.8541], ["Ba", "1c", "2/3", "1/3", 0.3417], ["Ba", "1c", "2/3", "1/3", 0.6595], ["Gd", "1a", 0, 0, 0.2484], ["Gd", "1a", 0, 0, 0.7495], ["Fe", "1b", "1/3", "2/3", 0.409], ["Fe", "1b", "1/3", "2/3", 0.5891], ["Fe", "1c", "2/3", "1/3", 0.0905], ["Fe", "1c", "2/3", "1/3", 0.907], ["O", "3d", 0.1797, 0.8203, 0.6554], ["O", "3d", 0.1807, 0.8193, 0.3423], ["O", "3d", 0.4763, 0.5237, 0.4963], ["O", "3d", 0.5202, 0.4798, 0.0102], ["O", "3d", 0.8187, 0.1813, 0.1637], ["O", "3d", 0.8269, 0.1731, 0.8383]], "relaxed_in": "r²SCAN+U (U = 2.5 eV on Fe)", "starting_structure": "a guess, made by putting other elements into another crystal's structure, and relaxing or resizing it with learned potentials"}, "ground_state": {"method": "r²SCAN+U", "program": "dft", "energy_above_hull_meV_per_atom": 11, "magnetic_order": "ferrimagnetic"}, "notes_on_the_results": {"notes": ["No hyperfine field is given, since in our tests at Eu and Gd its contact part was 3 to 8 times the whole measured field.", "The remaining notes are on the crystal's structure and ground state.", "The crystal's relaxation began in space group P6_3/mmc with 30 atoms in the primitive cell, and didn't keep that symmetry.", "Against the structure on which the magnetic orders were first compared, the lowest one's relaxation shifts atoms by up to 0.14 Å.", "The electrons with a U may settle in several states, and this is the lowest that a search found in this cell."]}, "run_times": {"this_property": ["r²SCAN single point (30 atoms, 36 k-points, spin-polarised): 5.0 min on 4 vCPUs (Intel Xeon).", "r²SCAN single point (30 atoms, 144 k-points, spin-polarised): 3.1 min on 16 vCPUs (Intel Xeon).", "r²SCAN single point with electric field gradients, 2 runs (30 atoms, 144 k-points, spin-polarised): 2.8 to 4.2 min each on 16 vCPUs (Intel Xeon).", "Together these used 3.0 vCPU-hours."]}}